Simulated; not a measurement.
{"formula": "InGa2AlO6", "space_group": "C2/c", "property": "band gap under pressure", "method": {"name": "r²SCAN, from cells of slightly less and more volume with the shape and atoms relaxed, at 0 K", "program": "dft", "known_error": "In our tests of r²SCAN on nine mostly stiff crystals without moments, the gap's dE/d ln V was on average 1.0 eV from the measured one and its dE/dP 7 meV per GPa, though a soft crystal's error per GPa can be many times that."}, "notes": ["The remaining notes are on the crystal's structure and ground state.", "The gap in r²SCAN is typically 20 to 30% too narrow, by our tests."], "structure": {"cell": {"a": 9.428, "b": 8.991, "c": 5.25, "beta": 98.16}, "sites": [["In", "4e", 0, 0.0942, 0.25], ["Ga", "8f", 0.1839, 0.4078, 0.2956], ["Al", "4e", 0, 0.7224, 0.25], ["O", "8f", 0.1054, 0.2638, 0.0769], ["O", "8f", 0.1162, 0.102, 0.6391], ["O", "8f", 0.1315, 0.4135, 0.6269]], "relaxed_in": "r²SCAN", "starting_structure": "a calculated one from the Alexandria database"}, "values": {"gap_slope_with_pressure_meV_per_GPa": 32.8, "gap_slope_with_log_volume_eV": -5.87, "least_direct_gap_slope_with_log_volume_eV": -5.97, "hydrostatic_bulk_modulus_GPa": 179}, "ground_state": {"method": "r²SCAN", "program": "dft", "energy_above_hull_meV_per_atom": 38, "band_gap_eV": 2.75, "magnetic_order": "none"}, "notes_on_the_results": {"notes": ["With 2% less and more volume (steps of 0.02 in ln V), and the shape and atoms relaxed, the pressure changes by +3.74 and −3.43 GPa, which is a bulk modulus of 179 GPa. Each 1% of volume changes a by 0.43%, b by 0.38% and c by 0.21%, and the angles too.", "The r²SCAN gap changes by +117 meV when squeezed and by −118 meV when stretched, so dE/d ln V is −5.87 eV and dE/dP is 32.8 meV per GPa.", "The least direct gap changes by +119 meV when squeezed and by −120 meV when stretched, so its dE/d ln V is −5.97 eV and its dE/dP is 33.3 meV per GPa."]}, "run_times": {"this_property": ["r²SCAN relaxation in a fixed cell, 7 runs (20 atoms, 196 k-points): from 12 s (3 steps) to 28 s (5 steps) on 16 vCPUs (AMD EPYC), summing to 2.2 min.", "r²SCAN single point with band energies, 3 runs (20 atoms, 48 k-points, bands at 60 k-points): 8 to 21 s each on 16 vCPUs, summing to 39 s.", "Together these used 46 vCPU-minutes."]}}